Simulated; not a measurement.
{"formula": "CaLa2S4", "space_group": "I-42d", "property": "band gap", "method": {"name": "HSE06, without phonons or spin–orbit coupling, but for the values that name the coupling", "program": "dft", "known_error": "In our tests on 150 semiconductors to which it gave 1 to 4 eV, HSE06 missed the measured gap by 0.3 eV on average, and was up to about 1 eV too narrow in ionic ones."}, "notes": ["Coordinates of k are in the reciprocal axes of the conventional cell."], "structure": {"cell": {"a": 8.686, "c": 8.749}, "sites": [["Ca", "4a", 0, 0, 0], ["La", "8d", 0.3689, 0.25, 0.125], ["S", "16e", 0.0721, 0.181, 0.3041]], "relaxed_in": "r²SCAN", "starting_structure": "a calculated one from the Materials Project"}, "values": {"band_gap_eV": 3.06, "gap_type": "indirect", "valence_top_at": "zone-boundary point k = (0, 0, 1)", "conduction_bottom_at": "Γ", "least_direct_gap_eV": 3.09, "least_direct_gap_at": "Γ", "band_gap_with_spin_orbit_eV": 3.05}, "measured": ["Measured on CaLa2S4 (Th3P4 type, I-43d): band gap 2.7 eV (powder)."], "ground_state": {"method": "r²SCAN", "program": "dft", "energy_above_hull_meV_per_atom": 14, "band_gap_eV": 2.54, "magnetic_order": "none"}, "notes_on_the_results": {"notes": ["The gap with spin–orbit coupling is HSE06's, less the 0.01 eV that the coupling takes from the gap in r²SCAN on this structure."]}, "run_times": {"this_property": ["HSE06 single point with band energies (14 atoms, 3×3×3 k-mesh, bands at 3 k-points): 36 s on 16 vCPUs (AMD EPYC).", "r²SCAN+SOC single point with band energies (14 atoms, 3×3×3 k-mesh, with a search for the band edges over many further k-points): 65 s on 16 vCPUs (AMD EPYC).", "Together these used 27 vCPU-minutes.", "Of these, the runs added for a study of the band edges with spin–orbit coupling (methods run: r²SCAN+SOC) used 17 vCPU-minutes.", "A calculation may also rest on runs that weren't added for it."]}}